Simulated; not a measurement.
{"formula": "Ho9CSb5O4", "space_group": "P4/n", "property": "Bader charges", "method": {"name": "r²SCAN, with Bader's analysis of the density", "program": "our DFT code", "known_error": "In our tests on ten compounds of lanthanides with 4f in the core, our DFT code's charge on the lanthanide was 0.03 to 0.08 e higher than VASP's, and no other element's differed by more."}, "notes": ["Sites are numbered by element in the order of the structure's list, and are given only where an element's atoms differ by 0.05 e or more.", "A Bader charge is not an oxidation state: in a salt it's usually smaller, and in an alloy it also counts how the atoms share the space.", "Our own script averages the atoms' charges, and gives any maximum of the density on a bond between two like atoms of a non-metal or metalloid to those atoms.", "Electrons between the atoms, as in an electride, count as an atom's unless the density has a maximum there.", "The values leave out spin–orbit coupling.", "The remaining notes are on the crystal's structure and ground state.", "Ho is calculated as trivalent, with its 4f electrons held in the core, so their moment and levels are left out. Its PAW file is pslibrary's, regenerated with an added f projector that was set by agreement with VASP.", "The ground state's values with spin–orbit coupling are our DFT code's without it, plus the changes that VASP finds in r²SCAN, since our DFT code can't add it with our PAW files that hold 4f electrons in the core."], "values": {"mean_charges_e": {"Ho": 1.83, "C": -2.07, "Sb": -1.72, "O": -1.44}, "charges_of_unlike_sites_e": {"Ho1": 1.67, "Ho2": 1.94, "Ho3": 1.76, "Sb1": -1.63, "Sb2": -1.74}, "mean_basin_volumes_Å3": {"Ho": 16.3, "C": 17.5, "Sb": 42.2, "O": 13.9}}, "structure": {"origin_choice": 2, "cell": {"a": 9.813, "c": 8.945}, "sites": [["Ho", "2c", 0.25, 0.25, 0.1886], ["Ho", "8g", 0.0257, 0.1699, 0.5037], ["Ho", "8g", 0.0452, 0.6448, 0.1635], ["C", "2c", 0.25, 0.25, 0.4403], ["Sb", "2c", 0.25, 0.25, 0.8331], ["Sb", "8g", 0.0577, 0.6534, 0.8067], ["O", "8g", 0.0234, 0.6282, 0.4066]], "relaxed_in": "r²SCAN", "starting_structure": "a calculated one from the Materials Project"}, "ground_state": {"method": "r²SCAN", "program": "our DFT code", "energy_above_hull_meV_per_atom": 0, "magnetic_order_without_4f_moments": "none"}, "run_times": {"this_property": ["Our DFT code, r²SCAN single point with Bader charges (38 atoms, 108 k-points): 48 s on 16 vCPUs (Intel Xeon)."]}}